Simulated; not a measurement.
{"formula": "Sc2Si2O7", "space_group": "C2/m", "property": "point defect", "of": {"defect": "interstitial O"}, "method": {"name": "r²SCAN supercell at one k-point, searched from several starting structures in PBEsol, corrected for its size, and set against HSE06's band edges", "program": "VASP 6.6.1, with our DFT code for the band edges and the permittivity, and pydefect 0.10.1 for the correction", "known_error": "This sort of defect wasn't checked systematically, but donors' levels deeper than 0.1 eV were 0.4 eV from measured ones on average, and anion vacancies' 0.6 eV; formation energies were 0.5 eV off for Schottky and Frenkel pairs, nearly all in halides, and a like calculation of neutral oxygen vacancies was 0.8 eV off."}, "notes": ["Charges from +2 to −2 were calculated, in a supercell of 88 atoms whose images lie 10.2 Å apart. There, at one mean-value k-point, away from Γ, VASP relaxed 16 defect structures with PBEsol, and then, with r²SCAN, the best at each charge that the defect held. A relaxation stops, often at its first step in the second functional, once it is predicted to gain under 4 meV more in the first or 8 meV in the second, and that gain is counted. One that runs out of steps may have up to 50 meV left. The size correction (after Kumagai and Oba) uses a static permittivity of 8.6 to 11.3 by axis.", "Each charge's spin was chosen in PBEsol, at a k-point that splits degenerate levels, so a higher one may be the true one. Only its likeliest places were calculated, so a lower one may have been missed. Only the nearest neighbours are listed, so longer bonds may be left out.", "The remaining notes are on the crystal's structure and ground state.", "The gap in r²SCAN is typically 20 to 30% too narrow, by our tests."], "caution": "Some of these results are doubtful; see the notes after them.", "values": {"stable_charges": null, "transition_levels": null, "formation_energy_with_fermi_level_at_valence_band_top_eV": null, "formation_energy_with_fermi_level_in_mid_gap_eV": null}, "structure": {"cell": {"a": 6.514, "b": 8.5, "c": 4.688, "beta": 102.81}, "sites": [["Sc", "4g", 0, 0.3097, 0], ["Si", "4i", 0.2239, 0, 0.408], ["O", "2c", 0, 0, 0.5], ["O", "4i", 0.3939, 0, 0.7204], ["O", "8j", 0.2359, 0.1575, 0.2131]], "relaxed_in": "r²SCAN", "starting_structure": "a measured one from the Crystallography Open Database"}, "ground_state": {"method": "r²SCAN", "program": "our DFT code", "energy_above_hull_meV_per_atom": 0, "magnetic_order": "none"}, "notes_on_the_results": {"notes": ["The band edges are HSE06's, by our DFT code, 6.4 eV apart. Aligned by the mean electrostatic potential, HSE06's valence-band top lies 0.80 eV below r²SCAN's, and its conduction-band bottom 0.61 eV above r²SCAN's, whose gap is 4.98 eV with the supercell's settings. Unless it is said below, a deep level stays put while those edges move, so its depth changes by that edge's shift.", "The defect's levels aren't settled, since at a charge of +2 a run didn't finish or didn't settle.", "The study goes on without counting those runs of the defect, so none of the numbers below is settled. As the Fermi level rises through the gap, the defect's charge goes from +2 to +1, then 0, then −2. (+2/+1) lies 0.38 eV above the valence-band top and 6.01 eV below the conduction-band bottom. (+1/0) lies 1.57 eV above the valence-band top and 4.81 eV below the conduction-band bottom. (0/−2) lies 2.58 eV above the valence-band top and 3.80 eV below the conduction-band bottom. It takes more than one electron at once (negative U), and there the charge −1 lies 0.37 eV higher.", "At a charge of −2, it has 2 Si at 1.74 to 1.77 Å and 1 Sc at 2.52 Å, and one O atom has moved 1.1 Å away from it. At a charge of 0, it has 1 O at 1.54 Å and 1 Si at 1.82 Å. At a charge of +1, with one unpaired electron and 93% of the atoms' spin on two O, it has 1 O at 1.32 Å. At a charge of +2, it has 1 O at 1.26 Å.", "Formation energy, not settled: 1.96 eV with the Fermi level in mid-gap (1.22 eV at the valence-band top and −4.43 eV at the conduction-band bottom), under the conditions of growth that favour the defect most, with a chemical potential, counted from the element at 0 K, of −1.10 eV for O, in equilibrium with O₂ gas at 1000 K and 1 bar. Under the conditions that favour it least, it costs 3.54 eV more. Where the energy is below zero, the defect would form until it had moved the Fermi level.", "At a charge of 0 the defect can capture an electron from the conduction-band bottom, which frees 3.44 eV. Its luminescence isn't settled, since the run at a charge of −1 with the atoms held didn't finish. This capture is at the level (0/−1), 2.95 eV above the valence-band top and 3.44 eV below the conduction-band bottom. That isn't among the levels above, since the state at a charge of −1 misses being stable by 0.37 eV where it comes nearest. In that state, with one unpaired electron and 90% of the atoms' spin on two O, it has 2 Si at 1.74 to 1.84 Å and 1 O at 1.99 Å, and one O atom has moved 1.0 Å away from it.", "At a charge of +2 at least one starting structure didn't settle, or rearranged the whole cell, and is left out."]}, "run_times": {"this_property": ["Our DFT code, r²SCAN single point (11 atoms, 80 k-points): 6 s on 4 vCPUs (AMD EPYC).", "Our DFT code, HSE06 single point with band energies (11 atoms, 48 k-points, bands at 2 k-points): 16 s on 16 vCPUs (AMD EPYC).", "Our DFT code, r²SCAN single point with band energies (11 atoms, 144 k-points, bands at 4 k-points): 8 s on 4 vCPUs (AMD EPYC).", "Our DFT code, r²SCAN DFPT Γ-point phonons, permittivity and Born charges with their ground state (11 atoms, 80 k-points, further k-points of its own for the field's response): 67 s on 16 vCPUs (Intel Xeon).", "pydefect, finite-size charge corrections, 14 runs: 2 to 4 s each on 4 vCPUs (AMD EPYC), summing to 38 s.", "Its runs, timed or not, include those on the perfect crystal, and any on an element, but not those behind its hull of competing phases."]}}